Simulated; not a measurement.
{"formula": "CdSe", "space_group": "F-43m", "property": "relaxed structure and ground state", "method": {"name": "LDA", "program": "dft", "in_general": "The crystal is relaxed with density functional theory in a plane-wave PAW code, using LDA, the local density approximation, with spin. DFT starts from a learned potential's guess (PET-MAD or PET-OMat) where that lies near the starting structure, and from the starting structure too where the guess goes far. A few collinear magnetic orders are tried wherever a moment survives, and the relaxation keeps the starting symmetry unless such an order lowers it. All this is at 0 K, for perfectly ordered crystals, without zero-point energy, spin–orbit coupling, a Hubbard U or long-range dispersion forces.", "caveats": ["Its PAW files were made for PBE, and in tests two programs' LDA formation energies typically differed by 0.01 eV per atom, and by 0.02 in oxides."]}, "values": {"volume_Å3_per_atom": 27.1, "density_g_per_cm3": 5.86, "formation_energy_eV_per_atom": -0.546, "band_gap_eV": 0.41, "least_direct_gap_eV": 0.41, "magnetic_order": "none"}, "structure": {"cell": {"a": 6.007}, "sites": [["Cd", "4a", 0, 0, 0], ["Se", "4c", 0.25, 0.25, 0.25]], "relaxed_in": "LDA", "starting_structure": "a calculated one from the Materials Project", "before_relaxation": {"space_group": "F-43m", "cell": {"a": 6.141}, "sites": [["Cd", "4a", 0, 0, 0], ["Se", "4c", 0.25, 0.25, 0.25]]}}, "notes_on_the_results": {"notes": ["Relaxed CdSe: space group F-43m, 2 atoms in the primitive cell, 27.10 Å³ per atom, 5.86 g/cm³", "Neighbours: Cd has 4 Se at 2.60 Å [CdSe₄ tetrahedron]. Se has 4 Cd at 2.60 Å.", "Formation energy: −0.546 eV per atom, from hcp Cd (space group P6_3/mmc) and trigonal Se (space group P3_121).", "Magnetism: no moments survive from a start with parallel spins.", "Band gap (LDA): 0.41 eV, direct, at Γ."]}, "run_times": {"this_calculation": ["LDA single point, 3 runs (2 atoms): from 4 s (9×9×9 k-mesh) to 5 s (12×12×12 k-mesh) on 4 vCPUs (AMD EPYC), summing to 14 s.", "LDA relaxation (2 atoms, 7×7×7 k-mesh, 4 steps): 5 s on 4 vCPUs (AMD EPYC).", "LDA single point with band energies, 2 runs (2 atoms, 432 k-points): 3 s (bands at 2 k-points) and 4 s (bands at 83 k-points) on 4 vCPUs (AMD EPYC).", "Together these used 1.7 vCPU-minutes."]}}